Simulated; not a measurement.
{"formula": "Hf3Rh2Al3", "space_group": "P-62m", "property": "relaxed structure and formation energy", "method": {"name": "r²SCAN", "program": "dft", "known_error": "On alloys and other crystals with few anions or none in our tests, it missed measured formation enthalpies by 0.05 eV per atom and volumes by 1.5% on average. Its competing phases and elements may have used any of our builds. Put on one zero, their energies agreed within 0.13 meV per atom in nine of ten, but about one magnetic run in fifty ended in another state."}, "notes": ["A learned potential took the relaxation's first steps, and DFT finished it. No distortion of lower symmetry was looked for, except any that an order of spins or orbitals brings, so the crystal may be unstable against one.", "The values with spin–orbit coupling rest on a further run, with no atom moved. All the others leave it out.", "The hull is built from a list of measured and predicted phases of these elements, in the same method. Most of those were relaxed by a learned potential and then loosely by DFT, which in a few left the potential's cell as it was.", "In our tests the cohesive energies of 22 transition metals missed by 0.4 eV per atom on average, and a compound carries its elements' errors in proportion.", "The states at the Fermi level are averaged over about 0.1 eV.", "The formation energy is relative to hcp Hf, fcc Rh and fcc Al.", "Our list of phases has no other structure of this formula, so none was compared."], "values": {"formation_energy_eV_per_atom": -0.7, "energy_above_hull_meV_per_atom": 106, "cohesive_energy_eV_per_atom": 5.79, "band_gap_eV": 0.0, "states_at_fermi_level_per_eV_per_atom": 0.4, "unenhanced_sommerfeld_coefficient_mJ_per_K2_per_mol_of_atoms": 0.94, "density_g_per_cm3": 9.51, "volume_Å3_per_atom": 17.95, "magnetic_order": "none", "formation_energy_with_spin_orbit_eV_per_atom": -0.701, "band_gap_with_spin_orbit_eV": 0.0, "states_at_fermi_level_with_spin_orbit_per_eV_per_atom": 0.4, "dimensions_of_bonding": 3, "is_polar": false, "nearest_neighbours_Å": {"Hf–Rh": 2.69, "Rh–Al": 2.82}, "neighbours": {"Hf": "4 Rh at 2.69 Å, 6 Al (2 at 3.00 and 4 at 3.06 Å) and 2 Hf at 3.27 Å", "Rh": "6 Hf at 2.69 Å and 3 Al at 2.82 Å", "Al": "2 Rh at 2.82 Å, 4 Al (2 at 2.82 and 2 at 3.27 Å) and 6 Hf (2 at 3.00 and 4 at 3.06 Å)"}, "shortest_distances_of_other_pairs_Å": {"Rh–Rh": 3.27}, "lowest_mixture_of_other_formulas": [{"formula": "HfRhAl", "space_group": "Pnma", "share_of_atoms": 0.675, "formation_energy_eV_per_atom": -0.913, "structure_is_from": "our own calculations"}, {"formula": "Hf4Al3", "space_group": "P6/mmm", "share_of_atoms": 0.175, "formation_energy_eV_per_atom": -0.446, "structure_is_from": "the Materials Project"}, {"formula": "Hf2RhAl3", "space_group": "P6_3/mmc", "share_of_atoms": 0.15, "formation_energy_eV_per_atom": -0.742, "structure_is_from": "Alexandria"}], "energy_above_that_mixture_meV_per_atom": 106}, "structure": {"cell": {"a": 7.121, "c": 3.27}, "sites": [["Hf", "3f", 0.4179, 0, 0], ["Rh", "2d", "1/3", "2/3", 0.5], ["Al", "3g", 0.7711, 0, 0.5]], "relaxed_in": "r²SCAN", "before_relaxation": {"source": "a calculated one from the Alexandria database", "space_group": "P-62m", "cell": {"a": 7.132, "c": 3.305}, "sites": [["Hf", "3f", 0.4169, 0, 0], ["Rh", "2d", "1/3", "2/3", 0.5], ["Al", "3g", 0.7713, 0, 0.5]]}}, "notes_on_the_results": {"notes": ["No lower state came from starting with parallel or opposed spins."]}, "run_times": {"relaxation_and_ground_state": ["The learned potential PET-MAD, first guess at the structure, which DFT may not use (8 atoms): 12 s on 4 vCPUs (Intel Xeon).", "r²SCAN single point, 11 runs: from 9 s (8 atoms, 275 k-points, light settings) to 67 s (16 atoms, 150 k-points, spin-polarised, light settings) on 4 vCPUs (Intel Xeon), summing to 4.8 min.", "r²SCAN single point (16 atoms, 198 k-points, spin-polarised, light settings): 24 s on 16 vCPUs (AMD EPYC).", "r²SCAN relaxation (8 atoms, 297 k-points, 5 steps): 41 s on 4 vCPUs (Intel Xeon).", "r²SCAN relaxation (8 atoms, 735 k-points, 5 steps): 8 s on 16 vCPUs (AMD EPYC).", "r²SCAN single point with band energies (8 atoms, 432 k-points, bands at 144 k-points): 40 s on 4 vCPUs (Intel Xeon).", "r²SCAN single point with density of states (8 atoms, 144 k-points, 1,152-point k-mesh for the density of states): 27 s on 4 vCPUs (Intel Xeon).", "r²SCAN+SOC single point with density of states (8 atoms, 144 k-points, 1,152-point k-mesh for the density of states): 20 s on 16 vCPUs (Intel Xeon).", "Together these used 41 vCPU-minutes."]}}